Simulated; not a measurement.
{"formula": "CsNa2CrH6", "space_group": "Pnnm", "property": "relaxed structure and formation energy", "method": {"name": "r²SCAN", "program": "dft", "known_error": "On compounds other than oxides and halides in our tests, it missed measured formation enthalpies by 0.06 eV per atom and volumes by 1.6% on average. Its competing phases and elements may have used any of our builds. Put on one zero, their energies agreed within 0.13 meV per atom in nine of ten, but about one magnetic run in fifty ended in another state."}, "notes": ["A learned potential took the relaxation's first steps, and DFT finished it. No distortion of lower symmetry was looked for, except any that an order of spins or orbitals brings, so the crystal may be unstable against one.", "The hull is built from a list of measured and predicted phases of these elements, in the same method. Most of those were relaxed by a learned potential and then loosely by DFT, which in a few left the potential's cell as it was.", "In our tests the cohesive energies of 22 transition metals missed by 0.4 eV per atom on average, and a compound carries its elements' errors in proportion.", "The formation energy leaves out zero-point energy, which matters with so much hydrogen.", "A label such as H1 counts that element's sites, in the structure's order.", "The formation energy is relative to bcc Cs, bcc Na, antiferromagnetic bcc Cr and H₂ molecules.", "Our list of phases has no other structure of this formula, so none was compared.", "Its gap is called direct or indirect in the zone of the magnetic cell, which is twice as large as the crystal's primitive cell and folds its bands.", "r²SCAN can choose the wrong magnetic order, or give one to a crystal that really has none."], "caution": "Some of these results are doubtful; see the notes after them.", "structure": {"cell": {"a": 5.773, "b": 8.35, "c": 5.886}, "sites": [["Cs", "2a", 0, 0, 0], ["Na", "4g", 0.4261, 0.2796, 0], ["Cr", "2c", 0, 0.5, 0], ["H", "4g", 0.287, 0.5535, 0], ["H", "8h", 0.0729, 0.357, 0.2044]], "relaxed_in": "r²SCAN", "before_relaxation": {"source": "a calculated one from the Alexandria database", "space_group": "Pnnm", "cell": {"a": 5.784, "b": 8.306, "c": 5.871}, "sites": [["Cs", "2a", 0, 0, 0], ["Na", "4g", 0.428, 0.2763, 0], ["Cr", "2c", 0, 0.5, 0], ["H", "4g", 0.2864, 0.5552, 0], ["H", "8h", 0.0764, 0.3571, 0.2043]]}}, "values": {"formation_energy_eV_per_atom": -0.241, "energy_above_hull_meV_per_atom": 35, "cohesive_energy_eV_per_atom": 2.28, "band_gap_eV": 2.82, "gap_is_direct": false, "least_direct_gap_eV": 2.87, "density_g_per_cm3": 2.77, "volume_Å3_per_atom": 14.18, "magnetic_order": "antiferromagnetic", "kind_of_order_is_decided_in_this_method": true, "net_moment_μB_per_formula_unit": 0.0, "dimensions_of_bonding": 3, "is_polar": false, "nearest_neighbours_Å": {"Cr–H": 1.72, "Na–H": 2.16, "Cs–H": 3.22}, "neighbours": {"Cs": "12 H (4 at 3.22 and 8 at 3.24 Å)", "Na": "6 H at 2.16 to 2.45 Å", "Cr": "6 H (2 at 1.72 and 4 at 1.75 Å) [CrH₆ octahedron, angles 87 to 93°]", "H1": "1 Cr at 1.72 Å, 2 Na at 2.16 and 2.42 Å and 2 Cs at 3.22 Å", "H2": "1 Cr at 1.75 Å, 2 Na at 2.25 and 2.45 Å and 2 Cs at 3.24 Å"}, "shortest_distances_of_other_pairs_Å": {"Na–Cr": 3.07, "Cs–Na": 3.39, "Na–Na": 3.78}, "lowest_mixture_of_other_formulas": [{"formula": "Na3CrH6", "space_group": "Pnma", "share_of_atoms": 0.5, "formation_energy_eV_per_atom": -0.263, "structure_is_by_analogy": true}, {"formula": "Cs2NaCrH6", "space_group": "P-3m1", "share_of_atoms": 0.5, "formation_energy_eV_per_atom": -0.29, "structure_is_from": "Alexandria"}], "energy_above_that_mixture_meV_per_atom": 35}, "notes_on_the_results": {"notes": ["Through its 6 H, Na shares a face with 1 Cr, an edge with 1 Na, and corners with 4 Na (Na–H–Na 124°) and 3 Cr. Through its 6 H, Cr shares faces with 2 Na, and corners with 6 Na. That count leaves out Cs.", "Without a U, the gap in r²SCAN of a compound with moments on an open d shell can be several times too narrow."]}, "run_times": {"relaxation_and_ground_state": ["The learned potential PET-OMat, first guess at the structure, which DFT may not use (20 atoms): 8 s on 4 vCPUs (AMD EPYC).", "r²SCAN single point, 9 runs: from 12 s (20 atoms, 24 k-points, light settings) to 33 s (40 atoms, 12 k-points, spin-polarised, light settings) on 4 vCPUs (Intel Xeon), summing to 3.1 min.", "r²SCAN single point, 4 runs (spin-polarised): from 13 s (40 atoms, 16 k-points, light settings) to 28 s (40 atoms, 96 k-points) on 16 vCPUs (Intel Xeon), summing to 75 s.", "r²SCAN relaxation (20 atoms, 36 k-points, spin-polarised, 4 steps): 9 s on 16 vCPUs (Intel Xeon).", "r²SCAN single point with band energies, 2 runs (40 atoms, 96 k-points, spin-polarised): 49 s (bands at 30 k-points) and 56 s (bands at 53 k-points) on 16 vCPUs (Intel Xeon).", "Together these used 63 vCPU-minutes."]}}